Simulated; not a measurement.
{"formula": "Na2Ca3PuS6", "space_group": "C2/m", "property": "electric field gradients and quadrupole couplings", "method": {"name": "r²SCAN", "program": "dft", "known_error": "In our tests on 74 crystals, none a known magnet or with a U, 83 quadrupole couplings lay typically 10% from the measured ones, but small ones can be far off, and in four salts with nearly degenerate d orbitals Fe's Mössbauer splittings were mostly 1.6 to 3 times too large."}, "notes": ["The gradients are for atoms at rest. Vzz is the tensor's principal value of largest size. A coupling is the size of eQVzz/h, for the isotope's tabulated quadrupole moment Q (Stone, IAEA, INDC(NDS)-0833, 2021). A site's number counts its element's sites in the structure's order.", "Spin–orbit coupling is left out, which can move the gradients at and beside Pu. In our tests it moved some heavy elements' by next to nothing, and Bi's in Bi₂Se₃ by over half.", "The gradients are those of the magnetic state, whose order, uneven filling of the orbitals or slight distortion can give a site a gradient or an asymmetry that the structure's symmetry forbids. Where it makes a site's atoms differ, the largest is given. An NQR line leaves out the hyperfine field of that order, which would split it.", "The remaining notes are on the crystal's structure and ground state.", "A partly filled 5f shell has several states in r²SCAN, and a calculation can end in one that is up to 0.1 eV per atom above the lowest, with another gap and another ranking of the magnetic orders.", "r²SCAN puts the filled 5f levels of plutonium too high and the empty ones too low, so the real gap may be much wider than r²SCAN's.", "r²SCAN can choose the wrong magnetic order, or give one to a crystal that really has none."], "caution": "The crystal's structure or ground state is in some doubt; see the notes after the results.", "values": {"sites": {"Na": {"Vzz_1e21_V_per_m2": 0.1, "asymmetry": 0.08, "Vzz_axis": "at 63° to its shortest bond (to S)", "isotope": "23Na", "quadrupole_coupling_size_MHz": 0.251, "highest_NQR_line_MHz": 0.126}, "Ca1": {"Vzz_1e21_V_per_m2": 2.87, "asymmetry": 0.32, "isotope": "43Ca", "quadrupole_coupling_size_MHz": 2.83, "highest_NQR_line_MHz": 0.601}, "Ca2": {"Vzz_1e21_V_per_m2": -1.31, "asymmetry": 0.3, "isotope": "43Ca", "quadrupole_coupling_size_MHz": 1.29, "highest_NQR_line_MHz": 0.274}, "Pu": {"Vzz_1e21_V_per_m2": null}, "S1": {"Vzz_1e21_V_per_m2": 2.08, "asymmetry": 0.19, "isotope": "33S", "quadrupole_coupling_size_MHz": 3.49, "highest_NQR_line_MHz": 1.76}, "S2": {"Vzz_1e21_V_per_m2": 2.11, "asymmetry": 0.05, "isotope": "33S", "quadrupole_coupling_size_MHz": 3.54, "highest_NQR_line_MHz": 1.77}}}, "structure": {"cell": {"a": 6.959, "b": 12.024, "c": 6.942, "beta": 109.54}, "sites": [["Na", "4g", 0, 0.166, 0], ["Ca", "2c", 0, 0, 0.5], ["Ca", "4h", 0, 0.3293, 0.5], ["Pu", "2b", 0, 0.5, 0], ["S", "4i", 0.2698, 0, 0.2463], ["S", "8j", 0.2411, 0.3423, 0.2503]], "relaxed_in": "r²SCAN", "starting_structure": "a calculated one from the Alexandria database"}, "ground_state": {"method": "r²SCAN", "program": "dft", "energy_above_hull_meV_per_atom": 17, "magnetic_order": "ferromagnetic", "kind_of_order_is_decided_in_this_method": false}, "notes_on_the_results": {"notes": ["In 10²¹ V/m², Vzz comes out as −21.7 (asymmetry 0.19) at Pu. That isn't given as a value, since the f shell may be partly filled, and this calculation can't be relied on for which of its orbitals are filled.", "The remaining notes are on the crystal's structure and ground state.", "The ground state's moments on plutonium are the spins alone, without the orbital moments that spin–orbit coupling brings. The real moments on plutonium, and their order, may be quite different, or they may vanish.", "The magnetic order is undecided, since the lowest states are too close to rank with confidence.", "The gap depends on the order: in r²SCAN and on the same k-points, another state, with opposed spins and no net moment, has a gap that is 0.12 eV wider."]}, "run_times": {"this_property": ["r²SCAN single point with electric field gradients (12 atoms, 180 k-points, spin-polarised): 49 s on 16 vCPUs (Intel Xeon)."]}}